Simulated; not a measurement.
{"formula": "Ca2PtIrN2", "space_group": "Pmmm", "property": "relaxed structure and formation energy", "method": {"name": "r²SCAN", "program": "dft", "known_error": "On compounds other than oxides and halides in our tests, it missed measured formation enthalpies by 0.06 eV per atom and volumes by 1.6% on average. Its competing phases and elements may have used any of our builds. Put on one zero, their energies agreed within 0.13 meV per atom in nine of ten, but about one magnetic run in fifty ended in another state."}, "notes": ["A learned potential took the relaxation's first steps, and DFT finished it. No distortion of lower symmetry was looked for, except any that an order of spins or orbitals brings, so the crystal may be unstable against one.", "The values with spin–orbit coupling rest on a further run, with no atom moved. All the others leave it out.", "The hull is built from a list of measured and predicted phases of these elements, in the same method. Most of those were relaxed by a learned potential and then loosely by DFT, which in a few left the potential's cell as it was.", "In our tests the cohesive energies of 22 transition metals missed by 0.4 eV per atom on average, and a compound carries its elements' errors in proportion.", "The states at the Fermi level are averaged over about 0.1 eV.", "A label such as N1 counts that element's sites, in the structure's order.", "The formation energy is relative to fcc Ca, fcc Pt, fcc Ir and N₂ molecules.", "Our list of phases has no other structure of this formula, so none was compared."], "structure": {"cell": {"a": 3.713, "b": 3.774, "c": 7.162}, "sites": [["Ca", "2q", 0, 0, 0.2527], ["Pt", "1f", 0.5, 0.5, 0], ["Ir", "1h", 0.5, 0.5, 0.5], ["N", "1b", 0.5, 0, 0], ["N", "1g", 0, 0.5, 0.5]], "relaxed_in": "r²SCAN", "before_relaxation": {"source": "a calculated one from the Open Quantum Materials Database", "space_group": "Pmmm", "cell": {"a": 3.74, "b": 3.796, "c": 7.143}, "sites": [["Ca", "2q", 0, 0, 0.2529], ["Pt", "1f", 0.5, 0.5, 0], ["Ir", "1h", 0.5, 0.5, 0.5], ["N", "1b", 0.5, 0, 0], ["N", "1g", 0, 0.5, 0.5]]}}, "values": {"formation_energy_eV_per_atom": -0.803, "energy_above_hull_meV_per_atom": 0, "cohesive_energy_eV_per_atom": 5.23, "band_gap_eV": 0.0, "states_at_fermi_level_per_eV_per_atom": 0.27, "unenhanced_sommerfeld_coefficient_mJ_per_K2_per_mol_of_atoms": 0.63, "density_g_per_cm3": 8.2, "volume_Å3_per_atom": 16.73, "magnetic_order": "none", "formation_energy_with_spin_orbit_eV_per_atom": -0.794, "band_gap_with_spin_orbit_eV": 0.0, "states_at_fermi_level_with_spin_orbit_per_eV_per_atom": 0.28, "dimensions_of_bonding": 3, "is_polar": false, "nearest_neighbours_Å": {"Ir–N": 1.86, "Pt–N": 1.89, "Ca–N": 2.59}, "neighbours": {"Ca": "4 N at 2.59 Å, 4 Ir at 3.19 Å and 4 Pt at 3.21 Å [CaN₄ tetrahedron, angles 91 to 119°]", "Pt": "2 N at 1.89 Å (180° apart) and 8 Ca at 3.21 Å", "Ir": "2 N at 1.86 Å (180° apart) and 8 Ca at 3.19 Å", "N1": "2 Pt at 1.89 Å (180° apart) and 4 Ca at 2.59 Å [NPt₂Ca₄ octahedron]", "N2": "2 Ir at 1.86 Å (180° apart) and 4 Ca at 2.59 Å [NIr₂Ca₄ octahedron, uneven bonds, angles 86 to 94°]"}, "shortest_distances_of_other_pairs_Å": {"Ca–Ca": 3.54, "Pt–Ir": 3.58, "Pt–Pt": 3.71, "Ir–Ir": 3.71}, "lowest_mixture_of_other_formulas": [{"formula": "CaIrN", "space_group": "P4_2/mmc", "share_of_atoms": 0.5, "formation_energy_eV_per_atom": -0.755, "structure_is_from": "OQMD"}, {"formula": "CaPtN", "space_group": "P4_2/mmc", "share_of_atoms": 0.5, "formation_energy_eV_per_atom": -0.843, "structure_is_by_analogy": true}], "energy_above_that_mixture_meV_per_atom": -3}, "notes_on_the_results": {"notes": ["Through its 4 N, Ca shares edges with 2 Ca, and corners with 8 Ca (Ca–N–Ca 91 to 180°). That count leaves out Pt and Ir.", "No lower state came from starting with parallel or opposed spins."]}, "run_times": {"relaxation_and_ground_state": ["The learned potential PET-MAD, first guess at the structure, which DFT may not use (6 atoms): 16 s on 4 vCPUs (AMD EPYC).", "r²SCAN single point, 12 runs: from 7 s (6 atoms, 320 k-points, light settings) to 49 s (12 atoms, 160 k-points, spin-polarised, light settings) on 4 vCPUs (Intel Xeon), summing to 4.7 min.", "r²SCAN relaxation (6 atoms, 392 k-points, 6 steps): 20 s on 4 vCPUs (Intel Xeon).", "r²SCAN relaxation (6 atoms, 900 k-points, 5 steps): 17 s on 16 vCPUs (Intel Xeon).", "r²SCAN single point with band energies (6 atoms, 448 k-points, bands at 373 k-points): 4 s on 16 vCPUs (AMD EPYC).", "r²SCAN single point with density of states (6 atoms, 216 k-points, 1,728-point k-mesh for the density of states): 26 s on 4 vCPUs (Intel Xeon).", "r²SCAN+SOC single point with density of states (6 atoms, 216 k-points, 1,728-point k-mesh for the density of states): 31 s on 16 vCPUs (Intel Xeon).", "Together these used 37 vCPU-minutes."]}}